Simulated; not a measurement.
{"formula": "K3Ir2O6", "space_group": "R-3", "property": "band gap and magnetic moments under pressure", "method": {"name": "r²SCAN, from cells of slightly less and more volume with the shape and atoms relaxed, at 0 K", "program": "dft", "known_error": "In our tests of r²SCAN on nine mostly stiff crystals without moments, the gap's dE/d ln V was on average 1.0 eV from the measured one and its dE/dP 7 meV per GPa, though a soft crystal's error per GPa can be many times that, and those tests say nothing of a magnet's slopes."}, "notes": ["The remaining notes are on the crystal's structure and ground state.", "With spin–orbit coupling a gap in r²SCAN is usually too narrow, so it needn't be nearer the real one than the gap without.", "The magnetic orders were compared without spin–orbit coupling, which is strong on Ir, and can change which is lowest.", "r²SCAN can choose the wrong magnetic order, or give one to a crystal that really has none."], "caution": "Some of these results are doubtful; see the notes after them.", "values": {"gap_slope_with_pressure_meV_per_GPa": -27.1, "gap_slope_with_log_volume_eV": 1.5, "least_direct_gap_slope_with_log_volume_eV": 0.01, "log_moment_slope_with_log_volume": -0.17, "hydrostatic_bulk_modulus_GPa": 55.2}, "structure": {"cell": {"a": 10.828, "c": 10.572}, "sites": [["K", "18f", 0.0269, 0.3957, 0.3474], ["Ir", "3a", 0, 0, 0], ["Ir", "3b", 0, 0, 0.5], ["Ir", "6c", 0, 0, 0.2424], ["O", "18f", 0.0199, 0.1444, 0.3714], ["O", "18f", 0.0277, 0.1537, 0.8803]], "relaxed_in": "r²SCAN", "starting_structure": "a measured one from the Crystallography Open Database"}, "ground_state": {"method": "r²SCAN", "program": "dft", "energy_above_hull_meV_per_atom": 0, "band_gap_eV": 0.15, "band_gap_with_spin_orbit_eV": 0.0, "magnetic_order": "ferrimagnetic"}, "notes_on_the_results": {"notes": ["With 1% less and more volume (steps of 0.01 in ln V), and the shape and atoms relaxed, in the same magnetic order, the pressure changes by +0.57 and −0.53 GPa, which is a bulk modulus of 55.2 GPa. Each 1% of volume changes a by 0.43% and c by 0.14%.", "The r²SCAN gap changes by −16 meV when squeezed and by +14 meV when stretched, so dE/d ln V is 1.50 eV and dE/dP is −27.1 meV per GPa.", "The least direct gap changes by 0 meV when squeezed and by 0 meV when stretched, so its dE/d ln V is 0.01 eV and its dE/dP is −0.2 meV per GPa.", "The integral of the spin density's size, which is 0.12 μB per atom, changes by +0.21% when squeezed and by −0.14% when stretched, so d ln m/d ln V is −0.17.", "A slope of under 1 eV in the volume is within the method's error, so even its sign is unsure.", "Spin–orbit coupling closes the gap in r²SCAN, so these values, which leave it out, may be far off.", "The remaining notes are on the crystal's structure and ground state.", "Without a U, the gap in r²SCAN of a compound with moments on an open d shell can be several times too narrow.", "Spin–orbit coupling takes the ground state's largest spin moment from 0.52 to 0.14 μB."]}, "run_times": {"this_property": ["r²SCAN relaxation in a fixed cell, 5 runs (22 atoms, 128 k-points, spin-polarised): from 21 s (2 steps) to 43 s (5 steps) on 16 vCPUs (AMD EPYC), summing to 2.5 min.", "r²SCAN single point with band energies, 3 runs (22 atoms, 128 k-points, bands at 71 k-points, spin-polarised): 20 to 30 s each on 16 vCPUs (AMD EPYC), summing to 74 s.", "Together these used 60 vCPU-minutes."]}}